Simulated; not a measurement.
{"formula": "YbNi2F8", "space_group": "C2", "property": "magnetic ground state among collinear orders", "method": {"name": "r²SCAN+U (U = 2.4 eV on Ni)", "program": "dft", "known_error": "On oxides and halides with a U in our tests, it told rightly whether a magnet has a net moment or is an antiferromagnet in 158 of 184, missed measured ordered moments by 0.3 μB on average, and gave an order to 10 of 11 that really have none."}, "notes": ["The moments are spins alone, and a site's is that within a sphere whose radius is about 0.4 of its atom's shortest bond.", "A label such as Ni1 counts that element's sites, in the structure's order.", "The values with spin–orbit coupling rest on a further run, with no atom moved and the spins started along c. All the others leave it out.", "r²SCAN binds trivalent Yb too weakly, by about 0.6 eV for each Yb atom beyond its usual error, and divalent YbCl₂ by 0.4, in our tests against measurement. It also puts Yb's filled 4f levels too high, which narrows the gap of a compound of divalent Yb or closes it.", "The ground state's two gaps alone don't show whether spin–orbit coupling has inverted the bands.", "Beside the open 4f shell of trivalent Ce, Eu or Yb, the gap in r²SCAN+U usually opens at the 4f levels, and was 4 to 8 times too narrow in our tests on five oxides.", "With spin–orbit coupling a gap in r²SCAN+U is usually too narrow, unless the bands are inverted, so it needn't be nearer the real one than the gap without."], "caution": "Some of these results are doubtful; see the notes after them.", "values": {"magnetic_order": "antiferromagnetic", "kind_of_order_is_decided_in_this_method": true, "net_moment_μB_per_formula_unit": 0.0, "site_moments_μB": {"Yb": [0.96, -0.96], "Ni1": [1.0, -1.0], "Ni2": [1.72, -1.72], "F2": [0.04, -0.04], "F3": [0.03, -0.03], "F4": [0.03, -0.03]}, "with_spin_orbit": {"sizes_of_spin_moments_μB": {"Yb": 0.89, "Ni": {"from": 1.01, "to": 1.72}}}, "without_it_on_the_same_k_points": {"sizes_of_spin_moments_μB": {"Yb": 0.96, "Ni": {"from": 1.0, "to": 1.72}}}}, "structure": {"cell": {"a": 6.76, "b": 10.831, "c": 4.674, "beta": 131.45}, "sites": [["Yb", "2a", 0, 0, 0], ["Ni", "2b", 0, 0.3008, 0.5], ["Ni", "2b", 0, 0.7115, 0.5], ["F", "4c", 0.1631, 0.1852, 0.4285], ["F", "4c", 0.1689, 0.4159, 0.4471], ["F", "4c", 0.1709, 0.8332, 0.9288], ["F", "4c", 0.1897, 0.5903, 0.9119]], "relaxed_in": "r²SCAN+U (U = 2.4 eV on Ni)", "starting_structure": "a calculated one from the Alexandria database"}, "ground_state": {"method": "r²SCAN+U", "program": "dft", "energy_above_hull_meV_per_atom": 91}, "notes_on_the_results": {"notes": ["By their coarse meshes of k-points, the list's energies can be several meV off.", "Ni spins are parallel out to 3.52 Å, and opposed in all of the Ni1–Ni2 pairs at 3.65 Å and in all at 4.45 Å. Yb spins are opposed in all of the Yb–Yb pairs at 4.67 Å and in all at 5.07 Å.", "This is the lowest state found from 21 collinear starts. The list's distances and energies, per Yb or Ni atom, are from rougher runs with fewer k-points, on the structure relaxed from parallel spins. With the full k-points, this state lies 25 meV per Yb or Ni atom below parallel spins. Relaxing the crystal in its magnetic order failed or led to another order, so its structure is not its own minimum. The list leaves out further states, from −23 up.", "The electrons with a U may settle in several states, and this is the lowest that a search found in this cell."]}}